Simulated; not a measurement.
{"formula": "HfZr3O8", "space_group": "I-42m", "property": "core-level binding energy in X-ray photoemission", "of": {"line": "Hf 4f7/2"}, "method": {"name": "HSE06 without the valence electrons' spin–orbit coupling, with a core electron taken out of one atom in a supercell of 96 atoms, and the valence electrons relaxed (ΔSCF)", "program": "dft", "known_error": "In our tests without moments, this calculation in HSE06 put 15 measured lines of elements past Ti too low by 0.4 to 2.8 eV, so only differences between one element's crystals should be set against measurements."}, "notes": ["The hole leaves the supercell charged. The DFT code adds 0.40 eV for its periodic images, with the electrons' permittivity of 4.6 to 5.2 that it gives in r²SCAN.", "Counted from the valence band's top, an energy tells as much of that top as of the atom's charge, and a spectrum that is counted from the Fermi level would lie higher.", "The energies are the calculation's own, with no measured line to set their scale. In the supercell, the DFT code's search for a lower state of the electrons was off. Satellites, vibrations and surfaces are left out.", "The remaining notes are on the crystal's structure and ground state.", "The gap in r²SCAN is typically 20 to 30% too narrow, by our tests."], "values": {"binding_energy_from_the_valence_band_top_eV": 13.48, "counted_from": "the valence band's top"}, "structure": {"cell": {"a": 5.084, "c": 10.444}, "sites": [["Hf", "2a", 0, 0, 0], ["Zr", "2b", 0, 0, 0.5], ["Zr", "4d", 0, 0.5, 0.25], ["O", "8i", 0.2487, 0.2487, 0.098], ["O", "8i", 0.2501, 0.2501, 0.8487]], "relaxed_in": "r²SCAN", "starting_structure": "an ordered model of a disordered alloy, made by putting other elements into a structure from the Materials Project or the Crystallography Open Database and relaxing it with the learned potential PET-OMat"}, "ground_state": {"method": "r²SCAN", "program": "dft", "energy_above_hull_meV_per_atom": 32, "magnetic_order": "none"}, "notes_on_the_results": {"notes": ["The same calculation in plain r²SCAN gives 14.71 eV. Part of that difference is the core's own, and alike in all of the element's crystals."]}, "run_times": {"this_property": ["HSE06 single point (12 atoms, 72 k-points): 17 s on 16 vCPUs (AMD EPYC).", "r²SCAN DFPT permittivity and Born charges with their ground state (12 atoms, 75 k-points, further k-points of its own for the field's response): 16 s on 4 vCPUs (AMD EPYC).", "pydefect, image-charge correction: 2 s on 4 vCPUs (AMD EPYC).", "HSE06 ΔSCF core-level binding energy from a ground state and a spin-polarised core-hole run (96 atoms, 9 k-points): 20 min on 32 vCPUs (AMD EPYC).", "r²SCAN single point (12 atoms, 72 k-points): 5 s on 4 vCPUs (AMD EPYC).", "r²SCAN ΔSCF core-level binding energy from a ground state and a spin-polarised core-hole run (96 atoms, 9 k-points): 2.2 min on 16 vCPUs (AMD EPYC).", "Together these used 12 vCPU-hours."]}}